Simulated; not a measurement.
{"formula": "NiRhPtSn", "space_group": "F-43m", "property": "Bader charges", "method": {"name": "r²SCAN, with Bader's analysis of the density", "program": "our DFT code", "known_error": "In our tests on over 100 crystals, our DFT code's and VASP's mean charges of an element differed by 0.01 e in the median, and by about 0.3 e at most, in perchlorates, where our DFT code's match a calculation with all the electrons."}, "notes": ["A Bader charge is not an oxidation state: in a salt it's usually smaller, and in an alloy it also counts how the atoms share the space.", "Our own script averages the atoms' charges, and gives any maximum of the density on a bond between two like atoms of a non-metal or metalloid to those atoms.", "Electrons between the atoms, as in an electride, count as an atom's unless the density has a maximum there.", "The values leave out spin–orbit coupling.", "The remaining notes are on the crystal's structure and ground state.", "r²SCAN can give a metal moments that are too large, or that the real one lacks, and can choose the wrong order."], "caution": "The crystal's structure or ground state is in some doubt; see the notes after the results.", "structure": {"cell": {"a": 6.198}, "sites": [["Ni", "4a", 0, 0, 0], ["Rh", "4c", 0.25, 0.25, 0.25], ["Pt", "4d", 0.75, 0.75, 0.75], ["Sn", "4b", 0.5, 0.5, 0.5]], "relaxed_in": "r²SCAN", "starting_structure": "a calculated one from the Alexandria database"}, "values": {"mean_charges_e": {"Ni": 0.26, "Rh": -0.42, "Pt": -0.83, "Sn": 0.99}, "mean_basin_volumes_Å3": {"Ni": 11.0, "Rh": 16.1, "Pt": 18.5, "Sn": 13.9}}, "ground_state": {"method": "r²SCAN", "program": "our DFT code", "energy_above_hull_meV_per_atom": 87, "magnetic_order": "ferromagnetic", "kind_of_order_is_decided_in_this_method": false}, "notes_on_the_results": {"notes": ["The remaining notes are on the crystal's structure and ground state.", "The magnetic order is undecided, since the lowest states are too close to rank with confidence."]}, "run_times": {"this_property": ["Our DFT code, r²SCAN single point with Bader charges (4 atoms, 16×16×16 k-mesh, spin-polarised): 84 s on 4 vCPUs (AMD EPYC)."]}}